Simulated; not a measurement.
{"formula": "Ra2HfSnO6", "space_group": "Fm-3m", "property": "relaxed structure and formation energy", "method": {"name": "r²SCAN", "program": "dft", "known_error": "On oxides and halides in our tests, it missed measured formation enthalpies by 0.07 eV per atom and volumes by 1% on average."}, "notes": ["A learned potential took the relaxation's first steps, and DFT finished it. No distortion of lower symmetry was looked for, except any that an order of spins or orbitals brings, so the crystal may be unstable against one.", "The values with spin–orbit coupling rest on a further run, with no atom moved. All the others leave it out.", "The hull is built from a list of measured and predicted phases of these elements, in the same method. Most of those were relaxed by a learned potential and then loosely by DFT, which in a few left the potential's cell as it was.", "In our tests the cohesive energies of 22 transition metals missed by 0.4 eV per atom on average, and a compound carries its elements' errors in proportion.", "The formation energy is relative to bcc Ra, hcp Hf, grey Sn and O₂ molecules.", "Our list of phases has no other structure of this formula, so none was compared.", "Nearly all the compounds of Ra from which the hull is built are copies of like elements' compounds, so a missing competing phase is likelier than usual.", "Radium has no stable isotope, so this crystal is radioactive.", "The gap in r²SCAN is typically 20 to 30% too narrow, by our tests."], "values": {"formation_energy_eV_per_atom": -2.986, "energy_above_hull_meV_per_atom": 0, "cohesive_energy_eV_per_atom": 5.95, "band_gap_eV": 4.39, "gap_is_direct": true, "least_direct_gap_eV": 4.39, "density_g_per_cm3": 9.49, "volume_Å3_per_atom": 14.78, "magnetic_order": "none", "formation_energy_with_spin_orbit_eV_per_atom": -2.98, "band_gap_with_spin_orbit_eV": 4.39, "least_direct_gap_with_spin_orbit_eV": 4.39, "dimensions_of_bonding": 3, "is_polar": false, "nearest_neighbours_Å": {"Hf–O": 2.1, "Sn–O": 2.1, "Ra–O": 2.97}, "neighbours": {"Ra": "12 O at 2.97 Å [RaO₁₂ cuboctahedron]", "Hf": "6 O at 2.10 Å [HfO₆ octahedron]", "Sn": "6 O at 2.10 Å [SnO₆ octahedron]", "O": "1 Sn at 2.10 Å, 1 Hf at 2.10 Å (Sn–O–Hf 180°) and 4 Ra at 2.97 Å"}, "shortest_distances_of_other_pairs_Å": {"Ra–Hf": 3.63, "Ra–Sn": 3.63}, "lowest_mixture_of_other_formulas": [{"formula": "Ra3HfSn2O9", "space_group": "P-3m1", "share_of_atoms": 0.75, "formation_energy_eV_per_atom": -2.781, "structure_is_by_analogy": true}, {"formula": "RaHfO3", "space_group": "Pm-3m", "share_of_atoms": 0.25, "formation_energy_eV_per_atom": -3.568, "structure_is_by_analogy": true}], "energy_above_that_mixture_meV_per_atom": -8}, "structure": {"cell": {"a": 8.394}, "sites": [["Ra", "8c", 0.25, 0.25, 0.25], ["Hf", "4a", 0, 0, 0], ["Sn", "4b", 0.5, 0.5, 0.5], ["O", "24e", 0.2502, 0, 0]], "relaxed_in": "r²SCAN", "before_relaxation": {"source": "a guess, made by putting other elements into another crystal's structure, with its cell estimated from like compounds, by learned potentials and a fit to DFT's volumes", "space_group": "Fm-3m", "cell": {"a": 8.464}, "sites": [["Ra", "8c", 0.25, 0.25, 0.25], ["Hf", "4a", 0, 0, 0], ["Sn", "4b", 0.5, 0.5, 0.5], ["O", "24e", 0.2484, 0, 0]]}}, "notes_on_the_results": {"notes": ["Through its 12 O, Ra shares faces with 6 Ra, 4 Hf and 4 Sn, and corners with 12 Ra. Through its 6 O, Hf shares faces with 8 Ra, and corners with 6 Sn. Through its 6 O, Sn shares faces with 8 Ra, and corners with 6 Hf.", "The relaxed crystal is itself among the listed phases, one built by analogy with a form of Ba₂HfSnO₆.", "No moments survive from a start with parallel spins.", "The band gap is direct, at Γ."]}, "run_times": {"relaxation_and_ground_state": ["The learned potential PET-MAD, first guess at the structure, which DFT may not use (10 atoms): 10 s on 4 vCPUs (AMD EPYC).", "r²SCAN single point, 3 runs (10 atoms): from 6 s (4×4×4 k-mesh) to 17 s (4×4×4 k-mesh, spin-polarised) on 4 vCPUs (Intel Xeon), summing to 34 s.", "r²SCAN relaxation (10 atoms, 4×4×4 k-mesh, 5 steps): 23 s on 4 vCPUs (Intel Xeon).", "r²SCAN single point with band energies, 2 runs (10 atoms, 4×4×4 k-mesh): 4 s (bands at 2 k-points) and 5 s (bands at 32 k-points) on 4 vCPUs.", "r²SCAN+SOC single point with band energies (10 atoms, 4×4×4 k-mesh, bands at 7 k-points): 46 s on 4 vCPUs (Intel Xeon).", "Together these used 8.1 vCPU-minutes."]}}